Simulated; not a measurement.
{"material": "amorphous Zn₀.₉Si₀.₁O₁.₁ on 4H-SiC", "family": "amorphous insulators on GaN and silicon carbide", "design": {"channel": "4H-SiC", "host": "Zn", "guest": "Si", "share": 0.1, "nitrogen": 0}, "what": "one periodic stack of amorphous Zn₀.₉Si₀.₁O₁.₁ and 4H-SiC(0001), with two interfaces", "formula": "Zn55C120H24O79Si126", "method": "Quenched from the melt with the learned potential PET-MAD, and partly relaxed in r²SCAN with the channel's inner planes held. The barriers use this stack's line-up, HSE06 edges for the channel, and dielectric-dependent PBE0 edges for the vibrating glass. The channel is two mirrored halves, whose backs are capped with hydrogen and face each other across a gap.", "check_against_measurements": {"summary": "Barriers for holes were compared with 18 photoemission values from three groups, mostly of simple oxides on GaN. A change of insulator within one group's values was 0.63 eV off, against 1.03 eV for predicting no change, but among the metal oxides alone it was hardly better than predicting no change. Barriers for electrons failed the same check (1.6 eV off, no better than no change), and oxynitrides, the interface's own dipole and the other properties are unchecked.", "properties": {"barrier for holes": {"bar": "missed, with an error in a change of 0.63 eV, where 0.5 was allowed and predicting no change gives 1.03", "least_change_taken_as_resolved": "0.65 eV"}}, "failed": {"barrier for electrons": "an error in a change of 1.63 eV, against a bar of 0.50 and 1.60 for predicting no change"}}, "known_limit": "Against 12 measured cases on GaN and SiC, ten of this method's conduction edges were within about 0.8 eV, as often high as low. MgO's was about 3 eV too low, and that of an oxide of Al and Ti 1.5 eV too high. So a change in the barrier for electrons between insulators was no better than predicting none.", "caveats": ["By our own rule, a cell is partly crystallised if its cations' strongest Bragg peak is over half a perfect crystal's. Glassy ones have 0.15 to 0.4 of it, and some lie between.", "The hybrid's gaps of these glasses can miss those of real films by about 2 eV either way. Silica's is 9.9 eV against a measured 8.9 (Afanas'ev and Stesmans, 2000), and MgO's barriers on GaN are 2.3 eV for holes and 0.1 for electrons, against a measured 1.2 and 2.8 (Supardan and colleagues, 2019)."], "quench_ps": 15.3, "partly_crystallised": false, "strongest_bragg_peak_of_the_cations": 0.23, "barriers_ev": {"electrons": -1.368, "holes": 1.978}, "r2scan_gap_at_one_k_point_ev": 1.341, "largest_force_left_ev_angstrom": 0.04, "structure_from_learned_potential": {"lattice_angstrom": [[9.228, 5.328, 0.0], [-9.228, 5.328, 0.0], [0.0, 0.0, 47.671]], "sites_fractional": [["Si", 0.9981, 0.5024, 0.5747], ["Si", 0.1667, 0.8379, 0.5744], ["Si", 0.9994, 0.0033, 0.5749], ["Si", 0.1695, 0.3369, 0.5756], ["Si", 0.33, 0.6682, 0.5744], ["Si", 0.3348, 0.1696, 0.5747], ["Si", 0.5027, 0.5041, 0.5752], ["Si", 0.6701, 0.8394, 0.5743], ["Si", 0.4997, 0.0012, 0.5748], ["Si", 0.6643, 0.3359, 0.5747], ["Si", 0.834, 0.6701, 0.5748], ["Si", 0.8342, 0.1724, 0.5753], ["C", 0.165, 0.669, 0.5617], ["C", 0.334, 0.0032, 0.5614], ["C", 0.1678, 0.1696, 0.5622], ["C", 0.3353, 0.5034, 0.5621], ["C", 0.499, 0.8339, 0.5618], ["C", 0.4991, 0.337, 0.5616], ["C", 0.6674, 0.6698, 0.5619], ["C", 0.8348, 0.0057, 0.5615], ["C", 0.6664, 0.1692, 0.5618], ["C", 0.8325, 0.502, 0.5616], ["C", 0.9999, 0.8366, 0.5616], ["C", 0.0025, 0.3375, 0.5622], ["Si", 0.1662, 0.6669, 0.522], ["Si", 0.3334, 0.0007, 0.522], ["Si", 0.1668, 0.1672, 0.5223], ["Si", 0.3338, 0.5005, 0.5222], ["Si", 0.4997, 0.8333, 0.5221], ["Si", 0.4997, 0.334, 0.5221], ["Si", 0.6666, 0.6669, 0.5221], ["Si", 0.8336, 0.0011, 0.5221], ["Si", 0.6666, 0.167, 0.5223], ["Si", 0.8332, 0.5002, 0.5221], ["Si", 0.9999, 0.8339, 0.5221], ["Si", 0.0004, 0.3339, 0.5223], ["C", 0.1667, 0.5, 0.509], ["C", 0.3333, 0.8333, 0.509], ["C", 0.1667, 1.0, 0.509], ["C", 0.3333, 0.3333, 0.509], ["C", 0.5, 0.6667, 0.509], ["C", 0.5, 0.1667, 0.509], ["C", 0.6667, 0.5, 0.509], ["C", 0.8333, 0.8333, 0.509], ["C", 0.6667, 1.0, 0.509], ["C", 0.8333, 0.3333, 0.509], ["C", 0.0, 0.6667, 0.509], ["C", 0.0, 0.1667, 0.509], ["Si", 0.1667, 0.5, 0.4692], ["Si", 0.3333, 0.8333, 0.4692], ["Si", 0.1667, 1.0, 0.4692], ["Si", 0.3333, 0.3333, 0.4692], ["Si", 0.5, 0.6667, 0.4692], ["Si", 0.5, 0.1667, 0.4692], ["Si", 0.6667, 0.5, 0.4692], ["Si", 0.8333, 0.8333, 0.4692], ["Si", 0.6667, 1.0, 0.4692], ["Si", 0.8333, 0.3333, 0.4692], ["Si", 0.0, 0.6667, 0.4692], ["Si", 0.0, 0.1667, 0.4692], ["C", 0.1667, 0.6667, 0.456], ["C", 0.3333, 0.0, 0.456], ["C", 0.1667, 0.1667, 0.456], ["C", 0.3333, 0.5, 0.456], ["C", 0.5, 0.8333, 0.456], ["C", 0.5, 0.3333, 0.456], ["C", 0.6667, 0.6667, 0.456], ["C", 0.8333, 0.0, 0.456], ["C", 0.6667, 0.1667, 0.456], ["C", 0.8333, 0.5, 0.456], ["C", 0.0, 0.8333, 0.456], ["C", 0.0, 0.3333, 0.456], ["Si", 0.1667, 0.6667, 0.4164], ["Si", 0.3333, 0.0, 0.4164], ["Si", 0.1667, 0.1667, 0.4164], ["Si", 0.3333, 0.5, 0.4164], ["Si", 0.5, 0.8333, 0.4164], ["Si", 0.5, 0.3333, 0.4164], ["Si", 0.6667, 0.6667, 0.4164], ["Si", 0.8333, 0.0, 0.4164], ["Si", 0.6667, 0.1667, 0.4164], ["Si", 0.8333, 0.5, 0.4164], ["Si", 0.0, 0.8333, 0.4164], ["Si", 0.0, 0.3333, 0.4164], ["C", 1.0, 0.5, 0.4033], ["C", 0.1667, 0.8333, 0.4033], ["C", 0.0, 0.0, 0.4033], ["C", 0.1667, 0.3333, 0.4033], ["C", 0.3333, 0.6667, 0.4033], ["C", 0.3333, 0.1667, 0.4033], ["C", 0.5, 0.5, 0.4033], ["C", 0.6667, 0.8333, 0.4033], ["C", 0.5, 1.0, 0.4033], ["C", 0.6667, 0.3333, 0.4033], ["C", 0.8333, 0.6667, 0.4033], ["C", 0.8333, 0.1667, 0.4033], ["Si", 1.0, 0.5, 0.3636], ["Si", 0.1667, 0.8333, 0.3636], ["Si", 0.0, 0.0, 0.3636], ["Si", 0.1667, 0.3333, 0.3636], ["Si", 0.3333, 0.6667, 0.3636], ["Si", 0.3333, 0.1667, 0.3636], ["Si", 0.5, 0.5, 0.3636], ["Si", 0.6667, 0.8333, 0.3636], ["Si", 0.5, 1.0, 0.3636], ["Si", 0.6667, 0.3333, 0.3636], ["Si", 0.8333, 0.6667, 0.3636], ["Si", 0.8333, 0.1667, 0.3636], ["C", 0.1667, 0.6667, 0.3504], ["C", 0.3333, 0.0, 0.3504], ["C", 0.1667, 0.1667, 0.3504], ["C", 0.3333, 0.5, 0.3504], ["C", 0.5, 0.8333, 0.3504], ["C", 0.5, 0.3333, 0.3504], ["C", 0.6667, 0.6667, 0.3504], ["C", 0.8333, 0.0, 0.3504], ["C", 0.6667, 0.1667, 0.3504], ["C", 0.8333, 0.5, 0.3504], ["C", 0.0, 0.8333, 0.3504], ["C", 0.0, 0.3333, 0.3504], ["H", 0.1667, 0.6667, 0.3279], ["H", 0.3333, 0.0, 0.3279], ["H", 0.1667, 0.1667, 0.3279], ["H", 0.3333, 0.5, 0.3279], ["H", 0.5, 0.8333, 0.3279], ["H", 0.5, 0.3333, 0.3279], ["H", 0.6667, 0.6667, 0.3279], ["H", 0.8333, 0.0, 0.3279], ["H", 0.6667, 0.1667, 0.3279], ["H", 0.8333, 0.5, 0.3279], ["H", 0.0, 0.8333, 0.3279], ["H", 0.0, 0.3333, 0.3279], ["Si", 0.9962, 0.4987, 0.0011], ["Si", 0.1687, 0.8335, 0.9991], ["Si", 0.0013, 0.0041, 0.9976], ["Si", 0.1653, 0.3361, 1.0], ["Si", 0.3284, 0.6669, 0.999], ["Si", 0.3331, 0.1677, 0.0001], ["Si", 0.5014, 0.5004, 0.0001], ["Si", 0.6657, 0.8371, 0.0], ["Si", 0.5043, 0.0057, 0.9987], ["Si", 0.667, 0.3363, 0.0003], ["Si", 0.8345, 0.6681, 0.9992], ["Si", 0.8322, 0.1666, 0.0003], ["C", 0.1653, 0.6666, 0.0133], ["C", 0.3344, 0.0009, 0.0124], ["C", 0.1668, 0.1696, 0.0128], ["C", 0.3341, 0.503, 0.0121], ["C", 0.4965, 0.834, 0.0122], ["C", 0.5, 0.3345, 0.0134], ["C", 0.6675, 0.6689, 0.0127], ["C", 0.8338, 0.0004, 0.013], ["C", 0.6672, 0.1699, 0.0135], ["C", 0.8321, 0.5023, 0.0136], ["C", 0.0019, 0.8359, 0.0116], ["C", 0.9998, 0.3338, 0.0137], ["Si", 0.1668, 0.6669, 0.0528], ["Si", 0.3335, 0.0, 0.0523], ["Si", 0.1662, 0.167, 0.0524], ["Si", 0.3335, 0.5008, 0.0525], ["Si", 0.499, 0.8334, 0.0523], ["Si", 0.5, 0.3334, 0.0528], ["Si", 0.6671, 0.6671, 0.0525], ["Si", 0.8338, 1.0, 0.0525], ["Si", 0.6665, 0.1671, 0.0528], ["Si", 0.833, 0.5004, 0.0529], ["Si", 0.0004, 0.8341, 0.0519], ["Si", 0.9999, 0.333, 0.053], ["C", 0.1667, 0.5, 0.0659], ["C", 0.3333, 0.8333, 0.0659], ["C", 0.1667, 1.0, 0.0659], ["C", 0.3333, 0.3333, 0.0659], ["C", 0.5, 0.6667, 0.0659], ["C", 0.5, 0.1667, 0.0659], ["C", 0.6667, 0.5, 0.0659], ["C", 0.8333, 0.8333, 0.0659], ["C", 0.6667, 1.0, 0.0659], ["C", 0.8333, 0.3333, 0.0659], ["C", 0.0, 0.6667, 0.0659], ["C", 0.0, 0.1667, 0.0659], ["Si", 0.1667, 0.5, 0.1056], ["Si", 0.3333, 0.8333, 0.1056], ["Si", 0.1667, 1.0, 0.1056], ["Si", 0.3333, 0.3333, 0.1056], ["Si", 0.5, 0.6667, 0.1056], ["Si", 0.5, 0.1667, 0.1056], ["Si", 0.6667, 0.5, 0.1056], ["Si", 0.8333, 0.8333, 0.1056], ["Si", 0.6667, 1.0, 0.1056], ["Si", 0.8333, 0.3333, 0.1056], ["Si", 0.0, 0.6667, 0.1056], ["Si", 0.0, 0.1667, 0.1056], ["C", 0.1667, 0.6667, 0.1189], ["C", 0.3333, 0.0, 0.1189], ["C", 0.1667, 0.1667, 0.1189], ["C", 0.3333, 0.5, 0.1189], ["C", 0.5, 0.8333, 0.1189], ["C", 0.5, 0.3333, 0.1189], ["C", 0.6667, 0.6667, 0.1189], ["C", 0.8333, 0.0, 0.1189], ["C", 0.6667, 0.1667, 0.1189], ["C", 0.8333, 0.5, 0.1189], ["C", 0.0, 0.8333, 0.1189], ["C", 0.0, 0.3333, 0.1189], ["Si", 0.1667, 0.6667, 0.1585], ["Si", 0.3333, 0.0, 0.1585], ["Si", 0.1667, 0.1667, 0.1585], ["Si", 0.3333, 0.5, 0.1585], ["Si", 0.5, 0.8333, 0.1585], ["Si", 0.5, 0.3333, 0.1585], ["Si", 0.6667, 0.6667, 0.1585], ["Si", 0.8333, 0.0, 0.1585], ["Si", 0.6667, 0.1667, 0.1585], ["Si", 0.8333, 0.5, 0.1585], ["Si", 0.0, 0.8333, 0.1585], ["Si", 0.0, 0.3333, 0.1585], ["C", 1.0, 0.5, 0.1715], ["C", 0.1667, 0.8333, 0.1715], ["C", 0.0, 0.0, 0.1715], ["C", 0.1667, 0.3333, 0.1715], ["C", 0.3333, 0.6667, 0.1715], ["C", 0.3333, 0.1667, 0.1715], ["C", 0.5, 0.5, 0.1715], ["C", 0.6667, 0.8333, 0.1715], ["C", 0.5, 1.0, 0.1715], ["C", 0.6667, 0.3333, 0.1715], ["C", 0.8333, 0.6667, 0.1715], ["C", 0.8333, 0.1667, 0.1715], ["Si", 1.0, 0.5, 0.2113], ["Si", 0.1667, 0.8333, 0.2113], ["Si", 0.0, 0.0, 0.2113], ["Si", 0.1667, 0.3333, 0.2113], ["Si", 0.3333, 0.6667, 0.2113], ["Si", 0.3333, 0.1667, 0.2113], ["Si", 0.5, 0.5, 0.2113], ["Si", 0.6667, 0.8333, 0.2113], ["Si", 0.5, 1.0, 0.2113], ["Si", 0.6667, 0.3333, 0.2113], ["Si", 0.8333, 0.6667, 0.2113], ["Si", 0.8333, 0.1667, 0.2113], ["C", 0.1667, 0.6667, 0.2245], ["C", 0.3333, 0.0, 0.2245], ["C", 0.1667, 0.1667, 0.2245], ["C", 0.3333, 0.5, 0.2245], ["C", 0.5, 0.8333, 0.2245], ["C", 0.5, 0.3333, 0.2245], ["C", 0.6667, 0.6667, 0.2245], ["C", 0.8333, 0.0, 0.2245], ["C", 0.6667, 0.1667, 0.2245], ["C", 0.8333, 0.5, 0.2245], ["C", 0.0, 0.8333, 0.2245], ["C", 0.0, 0.3333, 0.2245], ["H", 0.1667, 0.6667, 0.2469], ["H", 0.3333, 0.0, 0.2469], ["H", 0.1667, 0.1667, 0.2469], ["H", 0.3333, 0.5, 0.2469], ["H", 0.5, 0.8333, 0.2469], ["H", 0.5, 0.3333, 0.2469], ["H", 0.6667, 0.6667, 0.2469], ["H", 0.8333, 0.0, 0.2469], ["H", 0.6667, 0.1667, 0.2469], ["H", 0.8333, 0.5, 0.2469], ["H", 0.0, 0.8333, 0.2469], ["H", 0.0, 0.3333, 0.2469], ["Zn", 0.2554, 0.3682, 0.7976], ["Zn", 0.6781, 0.1859, 0.9431], ["O", 0.626, 0.9879, 0.9004], ["O", 0.7362, 0.0178, 0.7519], ["Zn", 0.4327, 0.0131, 0.8998], ["Zn", 0.9926, 0.2254, 0.6869], ["O", 0.241, 0.6243, 0.7204], ["Zn", 0.7363, 0.1923, 0.8237], ["O", 0.7799, 0.6931, 0.8246], ["Zn", 0.4285, 0.0103, 0.835], ["O", 0.4593, 0.4398, 0.8093], ["Zn", 0.7219, 0.1589, 0.7247], ["O", 0.9317, 0.5848, 0.7197], ["O", 0.108, 0.5186, 0.7701], ["O", 0.4582, 0.3362, 0.6709], ["O", 0.3167, 0.9801, 0.6571], ["Zn", 0.3464, 0.3488, 0.8824], ["Zn", 0.9235, 0.1782, 0.7638], ["Zn", 0.369, 0.8322, 0.719], ["O", 0.8362, 0.6709, 0.6089], ["Zn", 0.6024, 0.8238, 0.8802], ["O", 0.3087, 0.1682, 0.715], ["O", 0.8558, 0.3061, 0.9184], ["Zn", 0.5603, 0.9478, 0.7735], ["Zn", 0.2291, 0.2598, 0.7412], ["O", 0.4915, 0.9947, 0.6088], ["Zn", 0.0519, 0.2591, 0.8469], ["Zn", 0.1107, 0.7137, 0.8343], ["O", 0.2851, 0.8034, 0.816], ["Zn", 0.4671, 0.2746, 0.8205], ["Zn", 0.9824, 0.6487, 0.8951], ["O", 0.3984, 0.56, 0.6637], ["O", 0.5235, 0.0161, 0.9648], ["Zn", 0.8388, 0.0178, 0.6285], ["Zn", 0.0309, 0.4839, 0.7328], ["Zn", 0.2584, 0.9052, 0.7842], ["Zn", 0.7946, 0.1676, 0.8899], ["O", 0.3331, 0.1705, 0.9661], ["O", 0.0317, 0.8607, 0.6617], ["Zn", 0.6402, 0.0235, 0.6716], ["O", 0.5048, 0.4983, 0.9653], ["Zn", 0.7389, 0.4831, 0.7371], ["Zn", 0.9925, 0.3318, 0.9468], ["Zn", 0.5719, 0.5835, 0.8379], ["Zn", 0.6386, 0.3374, 0.6812], ["O", 0.7909, 0.8059, 0.8749], ["O", 0.8043, 0.4929, 0.6577], ["O", 0.6021, 0.2475, 0.8423], ["O", 0.296, 0.0848, 0.8094], ["Si", 0.5395, 0.7058, 0.6772], ["O", 0.0119, 0.0171, 0.9639], ["O", 0.9936, 0.503, 0.6097], ["Zn", 0.8769, 0.6636, 0.7921], ["Zn", 0.3148, 0.6069, 0.757], ["O", 0.1939, 0.8651, 0.7079], ["O", 0.654, 0.3358, 0.6087], ["Zn", 0.9979, 0.6829, 0.63], ["Zn", 0.1399, 0.4768, 0.6309], ["O", 0.641, 0.2963, 0.7215], ["O", 0.3976, 0.9547, 0.755], ["O", 0.9956, 0.7435, 0.8609], ["Zn", 0.7219, 0.8512, 0.7326], ["O", 0.8611, 0.1945, 0.8532], ["O", 0.8443, 0.0438, 0.6692], ["O", 0.5073, 0.5109, 0.6108], ["O", 0.6835, 0.7074, 0.6641], ["O", 0.9636, 0.5535, 0.8118], ["Zn", 0.5553, 0.8828, 0.9381], ["Zn", 0.5045, 0.6917, 0.6253], ["O", 0.5431, 0.4587, 0.8707], ["O", 0.3198, 0.6642, 0.6097], ["O", 0.9339, 0.2743, 0.7244], ["O", 0.5484, 0.6746, 0.9174], ["Zn", 0.81, 0.3321, 0.6314], ["O", 0.8964, 0.8719, 0.7191], ["O", 0.364, 0.8402, 0.9225], ["Zn", 0.1557, 0.0195, 0.6319], ["O", 0.1264, 0.4188, 0.8184], ["O", 0.4995, 0.7063, 0.8498], ["O", 0.3074, 0.6584, 0.9627], ["O", 0.1843, 0.3482, 0.61], ["O", 0.5406, 0.0121, 0.7068], ["Zn", 0.1713, 0.1745, 0.9467], ["O", 0.4888, 0.7297, 0.7787], ["Zn", 0.4415, 0.1073, 0.726], ["O", 0.1931, 0.1773, 0.6593], ["O", 0.314, 0.3279, 0.9211], ["Zn", 0.6795, 0.6851, 0.9484], ["Zn", 0.201, 0.0583, 0.8504], ["Zn", 0.3411, 0.8384, 0.6324], ["Si", 0.0158, 0.4458, 0.7984], ["Zn", 0.9704, 0.5399, 0.6817], ["O", 0.9881, 0.4928, 0.9672], ["O", 0.1011, 0.1806, 0.7746], ["O", 0.2173, 0.2475, 0.8533], ["O", 0.1802, 0.8205, 0.9648], ["O", 0.0018, 0.9581, 0.8337], ["O", 0.6657, 0.3431, 0.9654], ["O", 0.6584, 0.8349, 0.9658], ["Zn", 0.4538, 0.7734, 0.8177], ["Zn", 0.6889, 0.5631, 0.6376], ["O", 0.3389, 0.1728, 0.6097], ["O", 0.5496, 0.7353, 0.7103], ["O", 0.6772, 0.847, 0.6084], ["Zn", 0.8726, 0.8734, 0.6796], ["O", 0.5442, 0.2134, 0.9127], ["Zn", 0.3414, 0.3404, 0.6325], ["Zn", 0.2407, 0.5136, 0.6892], ["Zn", 0.6702, 0.6182, 0.8958], ["O", 0.3182, 0.9935, 0.8676], ["O", 0.346, 0.4415, 0.7596], ["O", 0.8305, 0.1694, 0.9666], ["Si", 0.2292, 0.7374, 0.9423], ["Si", 0.8869, 0.8036, 0.8487], ["Zn", 0.0853, 0.0156, 0.7944], ["O", 0.8276, 0.6588, 0.9646], ["O", 0.7821, 0.5262, 0.9054], ["Zn", 0.017, 0.7993, 0.7326], ["O", 0.726, 0.601, 0.7638], ["O", 0.1656, 0.3474, 0.9649], ["O", 0.0488, 0.4135, 0.6675], ["O", 0.1667, 0.8408, 0.6087], ["Si", 0.2988, 0.2483, 0.6863], ["O", 0.1001, 0.6326, 0.9214], ["O", 0.6534, 0.1961, 0.6572], ["Zn", 0.3662, 0.5156, 0.9399], ["Zn", 0.4839, 0.3052, 0.9415], ["Zn", 0.5414, 0.568, 0.7752], ["O", 0.5761, 0.0014, 0.8128], ["Zn", 0.8437, 0.5008, 0.9431], ["O", 0.21, 0.3229, 0.7019], ["Si", 0.1752, 0.8585, 0.6744], ["Zn", 0.4956, 0.1536, 0.631], ["O", 0.1452, 0.7011, 0.6609], ["O", 0.8385, 0.1815, 0.6096], ["Zn", 0.633, 0.338, 0.88], ["O", 0.5158, 0.8266, 0.6587], ["O", 0.9965, 0.0069, 0.6091], ["O", 0.0513, 0.8367, 0.7745], ["O", 0.8721, 0.2887, 0.791]]}, "structure_after_r2scan": {"lattice_angstrom": [[9.228, 5.328, 0.0], [-9.228, 5.328, 0.0], [0.0, 0.0, 47.671]], "sites_fractional": [["Si", 0.9981, 0.4992, 0.5747], ["Si", 0.166, 0.8352, 0.574], ["Si", 0.9996, 0.0006, 0.5748], ["Si", 0.1691, 0.3339, 0.5756], ["Si", 0.3306, 0.6654, 0.5743], ["Si", 0.3344, 0.1668, 0.5751], ["Si", 0.5019, 0.501, 0.5751], ["Si", 0.6702, 0.837, 0.5743], ["Si", 0.5001, 0.9993, 0.5748], ["Si", 0.6642, 0.3339, 0.5751], ["Si", 0.8339, 0.6675, 0.5749], ["Si", 0.8346, 0.1691, 0.5753], ["C", 0.1652, 0.6668, 0.5618], ["C", 0.3339, 0.0009, 0.5616], ["C", 0.1679, 0.1673, 0.5623], ["C", 0.3347, 0.5008, 0.5621], ["C", 0.4993, 0.8322, 0.5619], ["C", 0.499, 0.3341, 0.5619], ["C", 0.6674, 0.6675, 0.562], ["C", 0.8349, 0.0032, 0.5615], ["C", 0.6668, 0.1678, 0.5622], ["C", 0.8323, 0.4996, 0.5619], ["C", 0.9994, 0.8341, 0.5615], ["C", 0.0023, 0.3348, 0.5622], ["Si", 0.1662, 0.6665, 0.522], ["Si", 0.3334, 0.0004, 0.5221], ["Si", 0.1669, 0.1668, 0.5224], ["Si", 0.3337, 0.5001, 0.5222], ["Si", 0.4997, 0.8329, 0.5221], ["Si", 0.4997, 0.3334, 0.5221], ["Si", 0.6666, 0.6665, 0.5222], ["Si", 0.8337, 0.0007, 0.5221], ["Si", 0.6667, 0.1669, 0.5224], ["Si", 0.833, 0.4997, 0.5222], ["Si", 0.9997, 0.8334, 0.522], ["Si", 0.0004, 0.3334, 0.5223], ["C", 0.1667, 0.5, 0.509], ["C", 0.3333, 0.8333, 0.509], ["C", 0.1667, 1.0, 0.509], ["C", 0.3333, 0.3333, 0.509], ["C", 0.5, 0.6667, 0.509], ["C", 0.5, 0.1667, 0.509], ["C", 0.6667, 0.5, 0.509], ["C", 0.8333, 0.8333, 0.509], ["C", 0.6667, 1.0, 0.509], ["C", 0.8333, 0.3333, 0.509], ["C", 0.0, 0.6667, 0.509], ["C", 0.0, 0.1667, 0.509], ["Si", 0.1667, 0.5, 0.4692], ["Si", 0.3333, 0.8333, 0.4692], ["Si", 0.1667, 1.0, 0.4692], ["Si", 0.3333, 0.3333, 0.4692], ["Si", 0.5, 0.6667, 0.4692], ["Si", 0.5, 0.1667, 0.4692], ["Si", 0.6667, 0.5, 0.4692], ["Si", 0.8333, 0.8333, 0.4692], ["Si", 0.6667, 1.0, 0.4692], ["Si", 0.8333, 0.3333, 0.4692], ["Si", 0.0, 0.6667, 0.4692], ["Si", 0.0, 0.1667, 0.4692], ["C", 0.1667, 0.6667, 0.456], ["C", 0.3333, 0.0, 0.456], ["C", 0.1667, 0.1667, 0.456], ["C", 0.3333, 0.5, 0.456], ["C", 0.5, 0.8333, 0.456], ["C", 0.5, 0.3333, 0.456], ["C", 0.6667, 0.6667, 0.456], ["C", 0.8333, 0.0, 0.456], ["C", 0.6667, 0.1667, 0.456], ["C", 0.8333, 0.5, 0.456], ["C", 0.0, 0.8333, 0.456], ["C", 0.0, 0.3333, 0.456], ["Si", 0.1667, 0.6667, 0.4164], ["Si", 0.3333, 0.0, 0.4164], ["Si", 0.1667, 0.1667, 0.4164], ["Si", 0.3333, 0.5, 0.4164], ["Si", 0.5, 0.8333, 0.4164], ["Si", 0.5, 0.3333, 0.4164], ["Si", 0.6667, 0.6667, 0.4164], ["Si", 0.8333, 0.0, 0.4164], ["Si", 0.6667, 0.1667, 0.4164], ["Si", 0.8333, 0.5, 0.4164], ["Si", 0.0, 0.8333, 0.4164], ["Si", 0.0, 0.3333, 0.4164], ["C", 1.0, 0.5, 0.4033], ["C", 0.1667, 0.8333, 0.4033], ["C", 0.0, 0.0, 0.4033], ["C", 0.1667, 0.3333, 0.4033], ["C", 0.3333, 0.6667, 0.4033], ["C", 0.3333, 0.1667, 0.4033], ["C", 0.5, 0.5, 0.4033], ["C", 0.6667, 0.8333, 0.4033], ["C", 0.5, 1.0, 0.4033], ["C", 0.6667, 0.3333, 0.4033], ["C", 0.8333, 0.6667, 0.4033], ["C", 0.8333, 0.1667, 0.4033], ["Si", 1.0, 0.5, 0.3636], ["Si", 0.1667, 0.8333, 0.3636], ["Si", 0.0, 0.0, 0.3636], ["Si", 0.1667, 0.3333, 0.3636], ["Si", 0.3333, 0.6667, 0.3636], ["Si", 0.3333, 0.1667, 0.3636], ["Si", 0.5, 0.5, 0.3636], ["Si", 0.6667, 0.8333, 0.3636], ["Si", 0.5, 1.0, 0.3636], ["Si", 0.6667, 0.3333, 0.3636], ["Si", 0.8333, 0.6667, 0.3636], ["Si", 0.8333, 0.1667, 0.3636], ["C", 0.1667, 0.6667, 0.3504], ["C", 0.3333, 0.0, 0.3504], ["C", 0.1667, 0.1667, 0.3504], ["C", 0.3333, 0.5, 0.3504], ["C", 0.5, 0.8333, 0.3504], ["C", 0.5, 0.3333, 0.3504], ["C", 0.6667, 0.6667, 0.3504], ["C", 0.8333, 0.0, 0.3504], ["C", 0.6667, 0.1667, 0.3504], ["C", 0.8333, 0.5, 0.3504], ["C", 0.0, 0.8333, 0.3504], ["C", 0.0, 0.3333, 0.3504], ["H", 0.1667, 0.6667, 0.3279], ["H", 0.3333, 0.0, 0.3279], ["H", 0.1667, 0.1667, 0.3279], ["H", 0.3333, 0.5, 0.3279], ["H", 0.5, 0.8333, 0.3279], ["H", 0.5, 0.3333, 0.3279], ["H", 0.6667, 0.6667, 0.3279], ["H", 0.8333, 0.0, 0.3279], ["H", 0.6667, 0.1667, 0.3279], ["H", 0.8333, 0.5, 0.3279], ["H", 0.0, 0.8333, 0.3279], ["H", 0.0, 0.3333, 0.3279], ["Si", 0.9957, 0.4961, 0.0013], ["Si", 0.168, 0.8291, 0.9989], ["Si", 0.0002, 0.0009, 0.9978], ["Si", 0.1652, 0.3339, 0.0001], ["Si", 0.3292, 0.6638, 1.0], ["Si", 0.3317, 0.1638, 0.0005], ["Si", 0.5003, 0.497, 0.0005], ["Si", 0.6649, 0.8341, 0.0002], ["Si", 0.5041, 0.0035, 0.9991], ["Si", 0.6653, 0.3328, 0.0007], ["Si", 0.8337, 0.6671, 0.9999], ["Si", 0.8321, 0.1649, 0.0004], ["C", 0.1648, 0.6636, 0.0134], ["C", 0.3332, 0.9973, 0.0123], ["C", 0.1658, 0.1671, 0.0128], ["C", 0.3337, 0.5, 0.0125], ["C", 0.4967, 0.8321, 0.0124], ["C", 0.4987, 0.3311, 0.0135], ["C", 0.6664, 0.6667, 0.0129], ["C", 0.8329, 0.9982, 0.0129], ["C", 0.6672, 0.1678, 0.0137], ["C", 0.8313, 0.5002, 0.0136], ["C", 0.0022, 0.8337, 0.0116], ["C", 0.9997, 0.3317, 0.0137], ["Si", 0.1665, 0.6664, 0.0528], ["Si", 0.3332, 0.9992, 0.0523], ["Si", 0.166, 0.1666, 0.0525], ["Si", 0.3333, 0.5, 0.0527], ["Si", 0.499, 0.8331, 0.0524], ["Si", 0.4998, 0.3328, 0.0529], ["Si", 0.6668, 0.6668, 0.0527], ["Si", 0.8336, 0.9996, 0.0524], ["Si", 0.6666, 0.1668, 0.0529], ["Si", 0.8328, 0.5, 0.053], ["Si", 0.0007, 0.8337, 0.052], ["Si", 0.9999, 0.3326, 0.053], ["C", 0.1667, 0.5, 0.0659], ["C", 0.3333, 0.8333, 0.0659], ["C", 0.1667, 1.0, 0.0659], ["C", 0.3333, 0.3333, 0.0659], ["C", 0.5, 0.6667, 0.0659], ["C", 0.5, 0.1667, 0.0659], ["C", 0.6667, 0.5, 0.0659], ["C", 0.8333, 0.8333, 0.0659], ["C", 0.6667, 1.0, 0.0659], ["C", 0.8333, 0.3333, 0.0659], ["C", 0.0, 0.6667, 0.0659], ["C", 0.0, 0.1667, 0.0659], ["Si", 0.1667, 0.5, 0.1056], ["Si", 0.3333, 0.8333, 0.1056], ["Si", 0.1667, 1.0, 0.1056], ["Si", 0.3333, 0.3333, 0.1056], ["Si", 0.5, 0.6667, 0.1056], ["Si", 0.5, 0.1667, 0.1056], ["Si", 0.6667, 0.5, 0.1056], ["Si", 0.8333, 0.8333, 0.1056], ["Si", 0.6667, 1.0, 0.1056], ["Si", 0.8333, 0.3333, 0.1056], ["Si", 0.0, 0.6667, 0.1056], ["Si", 0.0, 0.1667, 0.1056], ["C", 0.1667, 0.6667, 0.1189], ["C", 0.3333, 0.0, 0.1189], ["C", 0.1667, 0.1667, 0.1189], ["C", 0.3333, 0.5, 0.1189], ["C", 0.5, 0.8333, 0.1189], ["C", 0.5, 0.3333, 0.1189], ["C", 0.6667, 0.6667, 0.1189], ["C", 0.8333, 0.0, 0.1189], ["C", 0.6667, 0.1667, 0.1189], ["C", 0.8333, 0.5, 0.1189], ["C", 0.0, 0.8333, 0.1189], ["C", 0.0, 0.3333, 0.1189], ["Si", 0.1667, 0.6667, 0.1585], ["Si", 0.3333, 0.0, 0.1585], ["Si", 0.1667, 0.1667, 0.1585], ["Si", 0.3333, 0.5, 0.1585], ["Si", 0.5, 0.8333, 0.1585], ["Si", 0.5, 0.3333, 0.1585], ["Si", 0.6667, 0.6667, 0.1585], ["Si", 0.8333, 0.0, 0.1585], ["Si", 0.6667, 0.1667, 0.1585], ["Si", 0.8333, 0.5, 0.1585], ["Si", 0.0, 0.8333, 0.1585], ["Si", 0.0, 0.3333, 0.1585], ["C", 1.0, 0.5, 0.1715], ["C", 0.1667, 0.8333, 0.1715], ["C", 0.0, 0.0, 0.1715], ["C", 0.1667, 0.3333, 0.1715], ["C", 0.3333, 0.6667, 0.1715], ["C", 0.3333, 0.1667, 0.1715], ["C", 0.5, 0.5, 0.1715], ["C", 0.6667, 0.8333, 0.1715], ["C", 0.5, 1.0, 0.1715], ["C", 0.6667, 0.3333, 0.1715], ["C", 0.8333, 0.6667, 0.1715], ["C", 0.8333, 0.1667, 0.1715], ["Si", 1.0, 0.5, 0.2113], ["Si", 0.1667, 0.8333, 0.2113], ["Si", 0.0, 0.0, 0.2113], ["Si", 0.1667, 0.3333, 0.2113], ["Si", 0.3333, 0.6667, 0.2113], ["Si", 0.3333, 0.1667, 0.2113], ["Si", 0.5, 0.5, 0.2113], ["Si", 0.6667, 0.8333, 0.2113], ["Si", 0.5, 1.0, 0.2113], ["Si", 0.6667, 0.3333, 0.2113], ["Si", 0.8333, 0.6667, 0.2113], ["Si", 0.8333, 0.1667, 0.2113], ["C", 0.1667, 0.6667, 0.2245], ["C", 0.3333, 0.0, 0.2245], ["C", 0.1667, 0.1667, 0.2245], ["C", 0.3333, 0.5, 0.2245], ["C", 0.5, 0.8333, 0.2245], ["C", 0.5, 0.3333, 0.2245], ["C", 0.6667, 0.6667, 0.2245], ["C", 0.8333, 0.0, 0.2245], ["C", 0.6667, 0.1667, 0.2245], ["C", 0.8333, 0.5, 0.2245], ["C", 0.0, 0.8333, 0.2245], ["C", 0.0, 0.3333, 0.2245], ["H", 0.1667, 0.6667, 0.2469], ["H", 0.3333, 0.0, 0.2469], ["H", 0.1667, 0.1667, 0.2469], ["H", 0.3333, 0.5, 0.2469], ["H", 0.5, 0.8333, 0.2469], ["H", 0.5, 0.3333, 0.2469], ["H", 0.6667, 0.6667, 0.2469], ["H", 0.8333, 0.0, 0.2469], ["H", 0.6667, 0.1667, 0.2469], ["H", 0.8333, 0.5, 0.2469], ["H", 0.0, 0.8333, 0.2469], ["H", 0.0, 0.3333, 0.2469], ["Zn", 0.2639, 0.332, 0.7986], ["Zn", 0.6859, 0.1853, 0.9429], ["O", 0.6259, 0.9611, 0.9003], ["O", 0.7411, 0.9829, 0.7517], ["Zn", 0.4402, 0.9965, 0.8995], ["Zn", 0.0012, 0.2001, 0.6856], ["O", 0.2461, 0.595, 0.7212], ["Zn", 0.7439, 0.1541, 0.8245], ["O", 0.788, 0.6581, 0.8252], ["Zn", 0.4342, 0.974, 0.8344], ["O", 0.4673, 0.405, 0.8105], ["Zn", 0.7278, 0.1223, 0.7238], ["O", 0.9366, 0.55, 0.7205], ["O", 0.115, 0.4766, 0.7702], ["O", 0.4617, 0.3022, 0.6705], ["O", 0.3217, 0.9591, 0.6581], ["Zn", 0.3554, 0.3254, 0.8829], ["Zn", 0.9296, 0.1426, 0.7633], ["Zn", 0.3656, 0.802, 0.719], ["O", 0.8359, 0.6652, 0.6092], ["Zn", 0.5977, 0.7894, 0.8822], ["O", 0.3117, 0.1356, 0.7144], ["O", 0.8617, 0.2855, 0.9156], ["Zn", 0.565, 0.9131, 0.7729], ["Zn", 0.2352, 0.2257, 0.7418], ["O", 0.4929, 0.9926, 0.6089], ["Zn", 0.0579, 0.2183, 0.8475], ["Zn", 0.1179, 0.6783, 0.8348], ["O", 0.2907, 0.7669, 0.8159], ["Zn", 0.4803, 0.2436, 0.8224], ["Zn", 0.9865, 0.6095, 0.8963], ["O", 0.3985, 0.5235, 0.6638], ["O", 0.5252, 0.016, 0.9652], ["Zn", 0.8401, 0.0094, 0.6285], ["Zn", 0.0359, 0.4492, 0.7332], ["Zn", 0.2658, 0.8713, 0.7843], ["Zn", 0.8008, 0.1338, 0.8903], ["O", 0.3294, 0.1624, 0.9664], ["O", 0.0376, 0.8472, 0.6617], ["Zn", 0.6328, 0.9937, 0.67], ["O", 0.5034, 0.4922, 0.9658], ["Zn", 0.7445, 0.4466, 0.7378], ["Zn", 0.9948, 0.3322, 0.946], ["Zn", 0.5804, 0.5537, 0.8384], ["Zn", 0.6456, 0.3128, 0.682], ["O", 0.8002, 0.7759, 0.8751], ["O", 0.8061, 0.4685, 0.6584], ["O", 0.6164, 0.2167, 0.8437], ["O", 0.3075, 0.0541, 0.8095], ["Si", 0.5429, 0.6675, 0.6772], ["O", 0.0075, 0.0103, 0.964], ["O", 0.994, 0.4972, 0.6098], ["Zn", 0.8851, 0.6259, 0.7929], ["Zn", 0.3233, 0.5696, 0.7566], ["O", 0.1925, 0.8326, 0.7077], ["O", 0.6546, 0.3347, 0.6097], ["Zn", 0.996, 0.6727, 0.6296], ["Zn", 0.1382, 0.4706, 0.6311], ["O", 0.6465, 0.2619, 0.7218], ["O", 0.4037, 0.9251, 0.7548], ["O", 0.0, 0.7031, 0.8614], ["Zn", 0.7213, 0.8153, 0.7319], ["O", 0.867, 0.1498, 0.8535], ["O", 0.845, 0.0186, 0.6695], ["O", 0.5058, 0.5044, 0.6105], ["O", 0.6865, 0.6719, 0.6638], ["O", 0.9729, 0.5164, 0.8122], ["Zn", 0.5582, 0.8857, 0.9399], ["Zn", 0.5081, 0.6853, 0.6248], ["O", 0.5519, 0.4275, 0.8709], ["O", 0.3222, 0.6597, 0.6098], ["O", 0.9389, 0.24, 0.7242], ["O", 0.5498, 0.6476, 0.916], ["Zn", 0.8066, 0.3143, 0.6312], ["O", 0.8956, 0.8347, 0.7188], ["O", 0.3672, 0.8317, 0.9237], ["Zn", 0.1525, 0.0085, 0.6316], ["O", 0.1325, 0.3796, 0.8191], ["O", 0.5057, 0.6749, 0.8504], ["O", 0.3107, 0.6513, 0.9639], ["O", 0.1822, 0.3423, 0.6102], ["O", 0.5432, 0.9776, 0.7068], ["Zn", 0.1677, 0.1655, 0.9471], ["O", 0.4959, 0.6944, 0.7787], ["Zn", 0.4475, 0.0777, 0.725], ["O", 0.1919, 0.1616, 0.6599], ["O", 0.3137, 0.3129, 0.9212], ["Zn", 0.673, 0.676, 0.9485], ["Zn", 0.2106, 0.0268, 0.8503], ["Zn", 0.3337, 0.8313, 0.629], ["Si", 0.0233, 0.4072, 0.7988], ["Zn", 0.9745, 0.5175, 0.6817], ["O", 0.9848, 0.4873, 0.9673], ["O", 0.1061, 0.1438, 0.7749], ["O", 0.2263, 0.214, 0.8542], ["O", 0.1772, 0.8078, 0.9644], ["O", 0.012, 0.9211, 0.834], ["O", 0.6632, 0.337, 0.9655], ["O", 0.6561, 0.828, 0.9658], ["Zn", 0.4617, 0.7391, 0.8176], ["Zn", 0.6857, 0.5296, 0.6351], ["O", 0.3376, 0.1673, 0.6103], ["O", 0.5508, 0.6884, 0.7107], ["O", 0.6772, 0.8438, 0.6085], ["Zn", 0.8698, 0.8443, 0.6791], ["O", 0.5457, 0.1949, 0.9135], ["Zn", 0.3373, 0.3357, 0.633], ["Zn", 0.2456, 0.4858, 0.6898], ["Zn", 0.6748, 0.5913, 0.896], ["O", 0.3256, 0.9588, 0.8668], ["O", 0.3543, 0.4049, 0.7607], ["O", 0.8327, 0.1696, 0.9665], ["Si", 0.2328, 0.725, 0.9431], ["Si", 0.895, 0.7682, 0.8494], ["Zn", 0.0924, 0.9799, 0.7948], ["O", 0.8266, 0.6604, 0.9651], ["O", 0.7874, 0.5042, 0.9072], ["Zn", 0.0171, 0.765, 0.733], ["O", 0.7328, 0.5607, 0.7653], ["O", 0.1667, 0.3439, 0.9647], ["O", 0.0568, 0.3934, 0.6683], ["O", 0.1645, 0.8367, 0.6086], ["Si", 0.3037, 0.2227, 0.6865], ["O", 0.1155, 0.6085, 0.9216], ["O", 0.6525, 0.1709, 0.6569], ["Zn", 0.3598, 0.4979, 0.941], ["Zn", 0.4811, 0.288, 0.9417], ["Zn", 0.5494, 0.5318, 0.7761], ["O", 0.5817, 0.9669, 0.8123], ["Zn", 0.8382, 0.5026, 0.9465], ["O", 0.2205, 0.2989, 0.7035], ["Si", 0.1768, 0.8366, 0.6742], ["Zn", 0.492, 0.1465, 0.6324], ["O", 0.1414, 0.6791, 0.6599], ["O", 0.8401, 0.1742, 0.6097], ["Zn", 0.6484, 0.3145, 0.8812], ["O", 0.5203, 0.7921, 0.6605], ["O", 0.997, 0.001, 0.6091], ["O", 0.0576, 0.8005, 0.7748], ["O", 0.8785, 0.2511, 0.7915]]}, "definitions": "The barrier for holes is the channel's valence edge less the insulator's, and that for electrons is the insulator's conduction edge less the channel's. By our own rule, the glass's valence edge passes over one filled level for every 20 anions, which in oxides usually puts it 0.2 to 0.7 eV under the highest, and with nitrogen can put it further. Its conduction edge passes over up to as many empty levels that are spread over fewer than ten atoms.", "run_times": ["r²SCAN and HSE06 on the channel's crystal (8 atoms): 8 s on 16 vCPUs (Intel Xeon).", "melt, quench and vibrations of the glass with PET-MAD, 6 runs (137 atoms): 2,350 to 3,089 s each on 4 vCPUs (AMD EPYC).", "r²SCAN relaxation of the glass in the DFT code, 6 runs (137 atoms): 147 to 1,502 s each on 16 vCPUs (AMD EPYC, Intel Xeon).", "levels of the glass in the DFT code, once with HSE06 and twice with dielectric-dependent PBE0, 6 runs (137 atoms): 474 to 1,198 s each on 16 vCPUs (AMD EPYC, Intel Xeon).", "melt and quench of the insulator on the channel with PET-MAD, 10 runs (308 atoms): 936 to 1,914 s each on 16 vCPUs (AMD EPYC, Intel Xeon).", "r²SCAN relaxation of the stack in the DFT code, 10 runs (404 atoms): 224 to 579 s each on 16 vCPUs (AMD EPYC, Intel Xeon)."]}